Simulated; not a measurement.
{"material": "amorphous Si₃N₄", "defect": "interstitial Ag", "method": "These results are calculated by density functional theory, in the hybrid HSE06 unless a key names another functional. The film is modelled by 6 periodic cells, with no surface, which were chosen from 32 for a low energy, a wide gap and few dangling bonds. First learned NEP potentials quenched them from the melt at about 20 K/ps and a chosen density, with springs against gas molecules, and the learned PET-MAD-S 1.6 annealed those. r²SCAN then aged each by keeping whichever of over 100 local disturbances lowered it, and r²SCAN+rVV10 relaxed it to zero stress. Plain r²SCAN then relaxed its atoms once more. Each site is a random hollow of a cell. The film only relaxes about the defect, and isn't melted or annealed with it, so an impurity that was there during growth may be bonded otherwise. The search can move the defect by a bond or more, and to another place at each charge. Our plane-wave PAW DFT code relaxed each charge at fixed volume and spin, first in r²SCAN (500 eV) from distorted starts and from the neighbouring charges' structures, and then in HSE06 (450 eV) from the best of those, at Γ. Spin–orbit coupling and zero-point motion are left out. Charged cells have Kumagai and Oba's correction, and vertical levels that of Gake et al., both in our own code, with the film's dielectric constants from perturbation theory in r²SCAN, at Γ in one to three of its cells.", "known_error": "In our tests, mostly on vacancies, H and main-group guests in oxides and nitrides, a site's thermodynamic level in HSE06 moved by 0.05 eV in VASP at the same structures (root mean square), by 0.2 in a cell four times as large, and by 0.2 with 60% more starts, which moved a mean of six sites by 0.1. Most hardly moved, and a few by 1 eV or more. Those starts moved HSE06's vertical levels by 0.4 eV, and formation energies in both HSE06 and r²SCAN by 0.2, apart from two sites in Si₃N₄. Where we compared them, HSE06's gaps of such cells lay from about 1.5 eV under measured ones (SiO₂ and AlN) to about 1 over (Nb₂O₅), so whether a level near an edge is in a real film's gap isn't settled.", "check_against_measurements": "We found no measured level of an identified defect in an amorphous nitride. In HSE06, eleven vertical levels in amorphous oxides were 0.9 eV from measured absorption, photoemission and detrapping energies (root mean square), which misses our bar of 0.6, though an absorption also has the attraction that these leave out. The error in a change was 1.2 eV, against 2.1 for predicting none. HSE06's thermodynamic levels in two silicate glasses failed against redox potentials in melts: under 80% of pairs were in order, and changes were worse than predicting none. A melt compensates each charge and these cells don't, and the errors follow the defect's charge, by about 1 eV for each unit.", "definitions": "A level is the Fermi level at which two relaxed charges are equal in energy, whatever barrier lies between them. A vertical level keeps the atoms of its first charge, and has no attraction between electron and hole. Each method's edges are its own highest filled and lowest empty levels of the same cell with nothing added. They can be tail states, and they and the film's own traps can lie on the miscoordinated atoms that a fast quench leaves. U is the level at which a charge gains an electron less that at which it loses one. It is given only at sites where every carrier is on or beside the defect, and the spin on the Ag changes in both steps with no bond between anions made or broken, so its mean needn't be the difference of the mean levels. A carrier counts as spread if under about half of it lies in a sphere of 15 atoms' volume. So small a cell can't hold a shallow, hydrogen-like state. A state with no unpaired electron is spin-restricted. Each method has its own state of each charge, which is the lowest that it found, except that one with a spread carrier has to be 0.7 eV lower to count, and one with a carrier trapped elsewhere 0.5 eV. Charges that weren't tried can be lower, as the film itself can trap further carriers. A bond is any contact within 0.45 Å of the covalent radii's sum that no third atom bridges at over 80°. Formation energies have the Fermi level at the method's own valence edge, and exchange atoms with fcc Ag. They leave out what the glass itself gained, where undoing the defect shows a gain. If the Ag held all the change, its formal valence would be the charge. An atom's spin or share is that in its Voronoi cell.", "charges_tried": ["+3", "+2", "+1", "0", "−1"], "site": "6 of 6", "place_angstrom": [6.56, 2.95, 3.54], "the_host_cells_atoms_by_number_of_bonds_in_r2scan": {"N": {"2": 1, "3": 60, "4": 3}, "Si": {"4": 46, "5": 2}}, "structure_before_relaxing_made_from_the_r2scan_host": {"lattice_angstrom": [[10.866, -0.088, 0.295], [-0.088, 10.494, 0.04], [0.295, 0.04, 10.724]], "positions_angstrom": {"N1": [0.56, 8.47, 8.02], "N2": [6.77, 1.31, 4.65], "N3": [5.46, 4.02, 6.15], "N4": [11.08, 0.32, 6.67], "N5": [6.6, 5.44, 7.87], "N6": [0.58, 2.93, 6.94], "N7": [1.44, 10.17, 0.39], "N8": [7.88, 6.0, 10.3], "N9": [8.5, 2.17, 2.71], "N10": [9.16, 0.1, 4.57], "N11": [7.4, 5.54, 5.11], "N12": [8.8, 4.0, 6.97], "N13": [10.14, 1.67, 0.5], "N14": [2.56, 9.46, 6.2], "N15": [0.53, 8.18, 5.36], "N16": [10.78, 8.97, 2.85], "N17": [2.85, 3.93, 5.92], "N18": [7.27, 5.29, 2.46], "N19": [3.77, 9.6, 8.88], "N20": [6.74, 8.08, 8.52], "N21": [9.9, 2.83, 4.82], "N22": [2.49, 5.02, 10.79], "N23": [3.82, 8.86, 0.98], "N24": [2.73, 0.16, 2.77], "N25": [8.17, 10.1, 2.03], "N26": [4.64, 6.51, 2.17], "N27": [5.17, 9.72, 3.69], "N28": [9.37, 2.07, 8.68], "N29": [5.74, 4.02, 1.01], "N30": [5.74, 1.39, 2.04], "N31": [5.2, 10.49, 7.02], "N32": [3.22, 2.82, 1.86], "N33": [2.08, 2.42, 10.16], "N34": [2.97, 1.57, 7.5], "N35": [4.16, 4.04, 8.75], "N36": [0.48, 3.46, 2.01], "N37": [10.99, 0.88, 2.86], "N38": [0.36, 0.39, 8.91], "N39": [8.87, 3.8, 0.54], "N40": [10.94, 6.4, 10.22], "N41": [3.0, 8.14, 3.52], "N42": [2.31, 6.0, 8.01], "N43": [2.71, 6.46, 5.18], "N44": [4.73, 4.79, 3.91], "N45": [5.19, 7.09, 4.96], "N46": [8.89, 6.88, 6.83], "N47": [2.33, 7.55, 10.11], "N48": [9.02, 7.32, 1.6], "N49": [9.65, 6.61, 4.09], "N50": [7.03, 9.1, 5.88], "N51": [7.68, 1.71, 10.8], "N52": [6.64, 2.66, 8.36], "N53": [9.05, 9.47, 7.54], "N54": [0.88, 6.53, 1.98], "N55": [0.31, 5.39, 5.89], "N56": [9.08, 8.6, 9.98], "N57": [6.46, 8.27, 0.68], "N58": [6.57, 10.36, 9.38], "N59": [4.82, 1.87, 10.21], "N60": [4.96, 6.52, 9.99], "N61": [7.26, 7.85, 3.43], "N62": [4.25, 1.96, 4.33], "N63": [1.7, 2.18, 4.42], "N64": [8.2, 1.24, 6.52], "Si65": [0.89, 9.34, 6.56], "Si66": [2.95, 9.13, 10.43], "Si67": [10.32, 6.74, 5.67], "Si68": [1.88, 3.47, 0.88], "Si69": [6.73, 0.32, 6.06], "Si70": [2.07, 5.41, 6.33], "Si71": [3.76, 9.37, 2.68], "Si72": [5.75, 5.49, 5.22], "Si73": [10.85, 1.45, 8.01], "Si74": [4.27, 3.53, 5.05], "Si75": [6.41, 1.53, 9.67], "Si76": [9.79, 2.87, 1.7], "Si77": [5.62, 3.99, 7.84], "Si78": [1.17, 6.35, 0.41], "Si79": [3.48, 2.45, 9.13], "Si80": [1.11, 10.22, 2.11], "Si81": [9.62, 10.22, 3.07], "Si82": [3.46, 5.54, 9.41], "Si83": [9.39, 6.96, 10.65], "Si84": [1.24, 7.14, 8.8], "Si85": [5.44, 9.52, 8.44], "Si86": [6.53, 6.42, 9.26], "Si87": [8.01, 6.3, 3.68], "Si88": [8.48, 1.75, 4.43], "Si89": [5.54, 5.07, 2.37], "Si90": [2.92, 1.78, 3.28], "Si91": [7.44, 4.7, 0.83], "Si92": [7.69, 8.43, 1.91], "Si93": [6.12, 8.46, 4.52], "Si94": [4.84, 7.47, 0.77], "Si95": [11.19, 2.34, 3.77], "Si96": [7.95, 5.44, 6.74], "Si97": [9.18, 2.37, 10.31], "Si98": [10.43, 7.3, 2.68], "Si99": [4.79, 2.54, 1.08], "Si100": [10.35, 3.78, 6.24], "Si101": [3.87, 6.66, 3.83], "Si102": [8.17, 2.56, 7.61], "Si103": [7.41, 8.99, 9.97], "Si104": [7.93, 8.29, 7.11], "Si105": [7.45, 1.14, 1.7], "Si106": [10.16, 9.35, 8.9], "Si107": [2.25, 8.09, 5.03], "Si108": [3.48, 10.44, 7.3], "Si109": [5.49, 0.96, 3.66], "Si110": [2.04, 2.47, 6.17], "Si111": [0.99, 1.05, 10.33], "Si112": [9.46, 0.06, 6.2], "Ag113": [6.56, 2.95, 3.54]}}, "gap_in_hse06_ev": 3.91, "gap_in_r2scan_ev": 3.02, "levels": [{"charges": "+3/+2", "above_valence_edge_in_hse06_ev": -0.89, "below_conduction_edge_in_hse06_ev": 4.8, "above_valence_edge_in_r2scan_ev": -1.22, "notes_on_hse06": ["Here it lies below the valence edge, so charge +3 is at best metastable.", "Here a carrier lies mainly on the film's atoms beyond the defect's first neighbours at charge +3 and +2, in a trap that the film has anyway or that the defect made."]}, {"charges": "+2/+1", "above_valence_edge_in_hse06_ev": 0.01, "below_conduction_edge_in_hse06_ev": 3.9, "above_valence_edge_in_r2scan_ev": -0.48, "notes_on_hse06": ["Here a carrier lies mainly on the film's atoms beyond the defect's first neighbours at charge +2, in a trap that the film has anyway or that the defect made."]}, {"charges": "+1/0", "above_valence_edge_in_hse06_ev": 3.02, "below_conduction_edge_in_hse06_ev": 0.9, "above_valence_edge_in_r2scan_ev": 2.33}, {"charges": "0/−1", "above_valence_edge_in_hse06_ev": 2.77, "below_conduction_edge_in_hse06_ev": 1.15, "above_valence_edge_in_r2scan_ev": 2.16, "notes_on_hse06": ["Here a carrier lies mainly on the film's atoms beyond the defect's first neighbours at charge −1, in a trap that the film has anyway or that the defect made."]}, {"charges": "+1/−1", "above_valence_edge_in_hse06_ev": 2.89, "below_conduction_edge_in_hse06_ev": 1.02, "above_valence_edge_in_r2scan_ev": 2.25, "notes_on_hse06": ["Here a carrier lies mainly on the film's atoms beyond the defect's first neighbours at charge −1, in a trap that the film has anyway or that the defect made."]}], "vertical_levels": [{"from_charge": "0", "to_charge": "+1", "above_valence_edge_in_hse06_ev": 2.03, "below_conduction_edge_in_hse06_ev": 1.89}], "states_in_hse06": [{"charge": "+3", "unpaired_electrons": 2, "carriers": "some trapped elsewhere in the film", "formation_energy_in_r2scan_ev": 3.09, "correction_included_in_hse06_ev": 2.64, "bonds_of_the_added_Ag": "N at 2.13, N at 2.16, N at 2.17, N at 2.35 Å", "atoms_with_most_spin": [{"atom": "N54", "spin": 0.78, "from_the_added_atom_angstrom": 4.8, "bonds": "Si at 1.69, Si at 1.69 Å"}, {"atom": "Ag113", "spin": 0.29}, {"atom": "N18", "spin": 0.2, "from_the_added_atom_angstrom": 2.2, "bonds": "Si at 1.79, Si at 1.80, Si at 1.80, Ag at 2.17 Å"}, {"atom": "N9", "spin": 0.14, "from_the_added_atom_angstrom": 2.1, "bonds": "Si at 1.82, Si at 1.84, Si at 1.90, Ag at 2.13 Å"}], "other_minima": [{"uncorrected_energy_over_this_in_hse06_ev": 0.83, "unpaired_electrons": 0, "carriers": "on or beside the defect"}], "unpaired_electrons_tried_in_either_method": [0, 2], "starts": {"HSE06": 4, "r²SCAN": 20}, "largest_force_ev_per_angstrom": 0.012, "relaxed_positions_of_atoms_that_moved_over_0.15_angstrom": {"Si87": [8.02, 6.47, 3.62], "Si88": [8.5, 1.56, 4.55], "Ag113": [8.01, 3.86, 3.85]}}, {"charge": "+2", "unpaired_electrons": 1, "carriers": "some trapped elsewhere in the film", "lowest_of_the_charges_tried_at_fermi_levels": "below 0.01 eV", "formation_energy_in_r2scan_ev": 1.88, "correction_included_in_hse06_ev": 1.37, "bonds_of_the_added_Ag": "N at 2.22, N at 2.27, N at 2.28, Si at 2.38 Å", "atoms_with_most_spin": [{"atom": "N54", "spin": 0.77, "from_the_added_atom_angstrom": 5.4, "bonds": "Si at 1.68, Si at 1.70 Å"}], "unpaired_electrons_tried_in_either_method": [1], "starts": {"HSE06": 2, "r²SCAN": 17}, "largest_force_ev_per_angstrom": 0.016, "relaxed_positions_of_atoms_that_moved_over_0.15_angstrom": {"Si88": [8.54, 1.62, 4.53], "Ag113": [7.48, 3.66, 3.91]}}, {"charge": "+1", "unpaired_electrons": 0, "carriers": "on or beside the defect", "lowest_of_the_charges_tried_at_fermi_levels": "above 0.01 eV and below 2.89 eV", "formation_energy_in_r2scan_ev": 1.39, "correction_included_in_hse06_ev": 0.51, "bonds_of_the_added_Ag": "N at 2.20, N at 2.26, N at 2.27, Si at 2.38 Å", "unpaired_electrons_tried_in_either_method": [0, 2], "starts": {"HSE06": 1, "r²SCAN": 10}, "largest_force_ev_per_angstrom": 0.007, "relaxed_positions_of_atoms_that_moved_over_0.15_angstrom": {"Si88": [8.54, 1.62, 4.54], "Ag113": [7.53, 3.68, 3.9]}}, {"charge": "0", "unpaired_electrons": 1, "carriers": "on or beside the defect", "formation_energy_in_r2scan_ev": 3.73, "bonds_of_the_added_Ag": "N at 2.24, Si at 2.31, N at 2.36, N at 2.37 Å", "atoms_with_most_spin": [{"atom": "Ag113", "spin": 0.28}, {"atom": "Si88", "spin": 0.21, "from_the_added_atom_angstrom": 2.3, "bonds": "N at 1.80, N at 1.82, N at 1.89, N at 1.92, N at 2.06, Ag at 2.31 Å"}], "other_minima": [{"uncorrected_energy_over_this_in_hse06_ev": -0.39, "unpaired_electrons": 1, "carriers": "some trapped elsewhere in the film"}], "unpaired_electrons_tried_in_either_method": [1], "starts": {"HSE06": 2, "r²SCAN": 12}, "largest_force_ev_per_angstrom": 0.008, "relaxed_positions_of_atoms_that_moved_over_0.15_angstrom": {"N2": [6.78, 1.02, 4.6], "N11": [7.35, 5.74, 5.16], "Ag113": [7.46, 3.72, 3.93]}}, {"charge": "−1", "unpaired_electrons": 0, "carriers": "some trapped elsewhere in the film", "lowest_of_the_charges_tried_at_fermi_levels": "above 2.89 eV", "formation_energy_in_r2scan_ev": 5.88, "correction_included_in_hse06_ev": 0.15, "bonds_of_the_added_Ag": "N at 2.21, N at 2.27, N at 2.27, Si at 2.38 Å", "trapped_pairs": [{"what": "a pair of electrons", "mainly_on": [{"atom": "Si85", "share": 0.49, "from_the_added_atom_angstrom": 7.0, "bonds": "N at 1.87, N at 1.88, N at 1.93 Å"}, {"atom": "N19", "share": 0.11, "from_the_added_atom_angstrom": 7.6, "bonds": "Si at 1.74, Si at 1.75, Si at 1.88 Å"}]}], "other_minima": [{"uncorrected_energy_over_this_in_hse06_ev": 0.77, "unpaired_electrons": 0, "carriers": "on or beside the defect"}], "unpaired_electrons_tried_in_either_method": [0], "starts": {"HSE06": 3, "r²SCAN": 16}, "largest_force_ev_per_angstrom": 0.03, "relaxed_positions_of_atoms_that_moved_over_0.15_angstrom": {"N19": [3.49, 10.02, 8.97], "N20": [7.2, 7.79, 8.63], "N31": [5.07, 10.65, 7.02], "N34": [2.88, 1.69, 7.45], "N39": [8.82, 3.69, 0.62], "N56": [9.14, 8.68, 10.13], "N58": [6.47, 10.22, 9.25], "Si69": [6.63, 0.29, 6.17], "Si75": [6.37, 1.37, 9.6], "Si85": [5.11, 9.27, 8.37], "Si88": [8.49, 1.58, 4.57], "Si108": [3.39, 10.58, 7.32], "Ag113": [7.49, 3.65, 3.92]}}]}